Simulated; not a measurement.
{"formula": "Ag2InBSe4", "space_group": "I-4", "property": "lattice thermal conductivity", "of": {"temperature_K": 300}, "method": {"name": "the phonons' Boltzmann equation with three-phonon, four-phonon and isotope scattering, and wave-like tunnelling between branches, on forces from r²SCAN", "program": "The DFT code, phono3py 4.13 and FourPhonon 1.3, with our own scripts for the force constants", "known_error": "In our test of r²SCAN near 300 K on 7 crystals with such strongly damped phonons, it was typically a factor of 1.4 from the measured value, and mostly too low."}, "notes": ["The crystal is taken as perfectly ordered, and any mixing of its elements on one kind of site, as in a solid solution, would usually lower the conductivity, and greatly if their masses differ widely.", "The conductivity is a mean over directions, for the perfect lattice as it is at 0 K, whether or not that survives to this temperature.", "The force constants were fitted to the forces in 178 randomly displaced supercells, with Born charges found by perturbation theory with r²SCAN.", "The strongest bonds set the cubic forces' share, which says little of a loosely held atom.", "The carriers' medians are weighted by the heat that each mode carries, and that of the free path needn't be the product of the other two. These medians follow whichever modes still carry the heat, so more scattering can raise them.", "Branches are counted from the lowest at each wavevector.", "The phonons' mesh has 1,210 wavevectors, and a listed mode's share of the heat is that of all its equivalent wavevectors together. The modes nearest Γ also stand for the longer waves that the mesh misses, so their shares, and those of the lowest frequencies, depend on the mesh. The four-phonon rates are sampled at random, so the lifetime and share of a mode that is scattered mostly that way can be far off.", "Tunnelling between branches is in the conductivity, and is left out of the shares of the heat and of the medians.", "The grains' walls are taken to scatter every phonon. The values by axis within one grain have the bulk crystal's tunnelling.", "An element's sites are numbered in the order in which the structure lists them.", "Wavevectors q are in the reciprocal axes of the conventional cell.", "The remaining notes are on the crystal's structure and ground state.", "r²SCAN puts Cu's and Ag's filled d levels too high, so such a compound's gap is typically 0.6 to 1.1 eV too narrow, and can close."], "caution": "Some of these results are doubtful; see the notes after them.", "structure": {"cell": {"a": 5.929, "c": 10.691}, "sites": [["Ag", "2a", 0, 0, 0], ["Ag", "2c", 0, 0.5, 0.25], ["In", "2b", 0, 0, 0.5], ["B", "2d", 0, 0.5, 0.75], ["Se", "8g", 0.2073, 0.2938, 0.8573]], "relaxed_in": "r²SCAN", "starting_structure": "a calculated one, made by putting other elements into a structure from the Materials Project or the Crystallography Open Database and relaxing it with the learned potential PET-OMat"}, "values": {"conductivity_W_per_m_K": 0.52, "conductivity_by_axis_W_per_m_K": {"a": 0.57, "b": 0.57, "c": 0.44}, "isotopically_pure_conductivity_W_per_m_K": 0.53, "conductivity_in_100_nm_grains_W_per_m_K": 0.49, "conductivity_by_axis_within_one_100_nm_grain_W_per_m_K": {"a": 0.53, "b": 0.53, "c": 0.42}, "frequency_below_which_heat_is_carried_in_100_nm_grains_cm-1": {"50%": 36, "90%": 118}, "percent_of_heat_by_the_lowest_three_branches_in_100_nm_grains": 48, "lattice_thermal_diffusivity_mm2_per_s": 0.32, "isochoric_heat_capacity_MJ_per_m3_K": 1.62, "heat_carriers": {"median_free_path_nm": 3.3, "median_speed_km_per_s": 1.2, "median_lifetime_ps": 3.2, "percent_of_heat_capacity_that_carries_half_the_heat": 2.8}, "frequency_below_which_heat_is_carried_cm-1": {"50%": 34, "90%": 114}, "percent_of_heat_by_frequency_cm-1": {"0 to 20": 17, "20 to 40": 46, "40 to 60": 16, "60 to 80": 6, "80 to 100": 4, "100 to 120": 3, "120 to 140": 1, "140 to 160": 1, "160 to 180": 1, "180 to 200": 2, "over 200": 3}, "percent_of_heat_by_branch": {"1": 15, "2": 18, "3": 16, "4": 8, "5": 20, "6": 3, "7 to 24": 20}, "modes_that_carry_the_most_heat": [{"branch": 5, "at": "q = (1/11, 1/11, 0)", "equivalent_wavevectors": 4, "frequency_cm-1": 28, "speed_km_per_s": 3.7, "lifetime_ps": 8.9, "percent_of_heat": 3.5}, {"branch": 5, "at": "q = (1/11, 0, 1/5)", "equivalent_wavevectors": 8, "frequency_cm-1": 32, "speed_km_per_s": 3.0, "lifetime_ps": 5.5, "percent_of_heat": 3.1}, {"branch": 3, "at": "q = (1/11, 0, 0)", "equivalent_wavevectors": 4, "frequency_cm-1": 19, "speed_km_per_s": 3.7, "lifetime_ps": 6.8, "percent_of_heat": 3.0}, {"branch": 5, "at": "q = (1/11, 1/11, 1/5)", "equivalent_wavevectors": 8, "frequency_cm-1": 38, "speed_km_per_s": 3.1, "lifetime_ps": 4.8, "percent_of_heat": 2.6}, {"branch": 2, "at": "q = (1/11, 0, 0)", "equivalent_wavevectors": 4, "frequency_cm-1": 9, "speed_km_per_s": 1.9, "lifetime_ps": 20, "percent_of_heat": 2.2}, {"branch": 1, "at": "q = (1/11, 0, 1/5)", "equivalent_wavevectors": 8, "frequency_cm-1": 11, "speed_km_per_s": 1.3, "lifetime_ps": 14, "percent_of_heat": 1.7}, {"branch": 1, "at": "q = (1/11, 1/11, 0)", "equivalent_wavevectors": 4, "frequency_cm-1": 11, "speed_km_per_s": 1.5, "lifetime_ps": 25, "percent_of_heat": 1.6}, {"branch": 5, "at": "q = (2/11, 0, 0)", "equivalent_wavevectors": 4, "frequency_cm-1": 37, "speed_km_per_s": 3.3, "lifetime_ps": 5.6, "percent_of_heat": 1.5}], "heat_capacity_weighted_anharmonic_linewidth_percent_of_frequency": 5.5, "cubic_forces_at_classical_thermal_displacements_percent_of_harmonic": 20, "four_phonon_percent_of_heat_carrying_phonons_scattering": 28, "tunnelling_percent_of_conductivity": 26}, "ground_state": {"method": "r²SCAN", "program": "dft", "energy_above_hull_meV_per_atom": 32, "magnetic_order": "none"}, "notes_on_the_results": {"notes": ["The conductivity would be 46% higher without four-phonon scattering, and 2% lower in the relaxation-time approximation.", "Our own correction for the longest sound waves, which phono3py's mesh samples poorly, gives 6% of the conductivity.", "Tunnelling isn't calculated again for the mean values without four-phonon scattering, with one isotope of each element and in grains, but is held at 0.14 W/(m K).", "By the fitted force constants, the lowest optical mode at Γ is 20 cm⁻¹, moving the atoms mostly perpendicular to c, with 63% of its kinetic energy on Ag (37% on Ag2 and 26% on Ag1) and 30% on Se; and the lowest mode of the waves that double the cell, at the zone-boundary point q = (0, 0, 1), is 25 cm⁻¹, moving the atoms mostly perpendicular to c, with 68% of its kinetic energy on Ag (43% on Ag2 and 25% on Ag1) and 31% on Se. Under 40 cm⁻¹ the fit can be off by tens of cm⁻¹, and can hide a weak instability.", "At 300 K its phonons are strongly damped. Heat then also shifts their frequencies, which is left out, and can change the value by a third or more.", "A separate calculation of its harmonic spectrum, by frozen waves, found no imaginary mode at its own wavevectors."]}, "run_times": {"this_property": ["Drawing of randomly displaced supercells: 1 s on 4 vCPUs (Intel Xeon).", "r²SCAN single point, 92 runs: from 9 s (32 atoms, 12 k-points) to 21 s (40 atoms, 16 k-points) on 16 vCPUs (AMD EPYC), summing to 21 min.", "r²SCAN single point, 90 runs: from 16 s (24 atoms, 9 k-points) to 45 s (40 atoms, 6 k-points) on 4 vCPUs (AMD EPYC), summing to 39 min.", "r²SCAN DFPT permittivity and Born charges with their ground state (8 atoms, 128 k-points, 432-point k-mesh for the density and further k-points of its own for the field's response): 58 s on 16 vCPUs (AMD EPYC).", "phono3py and FourPhonon, phonon Boltzmann transport with three-phonon scattering and randomly sampled four-phonon processes, after a fit of force constants to given forces (8 atoms, 1,210 three-phonon q-points): 2.1 min on 16 vCPUs (Intel Xeon).", "Together these used 9.1 vCPU-hours."]}}